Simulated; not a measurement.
{"material": "W on AlP(110)", "family": "semiconductors under one contact", "design": {"semiconductor": "AlP", "face": "(110)", "contact": "W"}, "name": "W on AlP(110)", "semiconductor": "AlP", "semiconductor_face": "(110)", "contact": "W", "contact_structure": "bcc", "contact_space_group": "Im-3m", "spin": "none, so any magnetic order is left out", "terminating_element": null, "segregated_element": null, "method": "Periodic cells of alternating semiconductor and contact, each with two interfaces and its own orientation of the contact, which takes the strain. The learned potential PET-MAD chose each cell's endings and arrangement. Our DFT code then relaxed all but the semiconductor's middle in r²SCAN (PAW, 480 eV). A barrier joins r²SCAN's Fermi level to the bulk's HSE06 band edges through the electrostatic potential in that middle, with spin–orbit coupling in the valence edge. It and the interface energy are means of the cell's two interfaces. The interface energy is against the bulk semiconductor and the strained contact, whose strain energy is the learned potential's, at the chemical potentials given, which are in the middle of any range that is left free, and against the pure element for any added atoms. That with no reservoir has each cell at the potentials that favour it least, of those that the two crystals allow. A relaxation has settled once its forces are under 0.12 eV/Å and the next step promises under 0.03 eV, or once they are under 0.35 eV/Å and two steps have gained under 0.03 eV.", "check_against_measurements": {"summary": "The calculated electron barriers were compared with 84 published values, for cleanly laid metals and a few silicides on 16 semiconductors, and their difference between two semiconductors under one contact was 0.42 eV off (root mean square), or 0.38 eV without two partly finished cases. Diamond, SiC, GaN and ZnO were then set aside, as their barriers had been 0.6 to 1.2 eV off in separate checks of changing the contact, and on the other eleven it was 0.30 eV off, against 0.58 eV for predicting none, with barriers that were 0.16 eV too low on average, and nearly 0.4 eV on ZnS, ZnTe and CdTe. The difference between two contacts on one III–V crystal was worse than predicting none, and so was that between two nitrides or other such compounds on Si or Ge. On Ge, counting a later comparison, six of the seven contacts that were calculated under 0.35 eV measure 0.49 to 0.60. The ordered alloys, InAs, GaSb, AlSb, AlP, BP, BAs, BeTe, CdSe, the polar faces of CdS, compound contacts on any of these but Si and Ge, hole barriers, interface energies and the effect of changing the face are unchecked.", "properties": {"electron barrier": {"bar": "missed, with an error in a change of 0.42 eV, against a bar of 0.40 and 1.50 for predicting no change, once two partly finished cases are counted", "least_change_taken_as_resolved": "0.45 eV"}}, "failed": {"a barrier's change between two contacts on one III–V crystal": "an error in a change of 0.22 eV, against a bar of 0.40 and 0.17 for predicting no change", "a barrier's change between two nitrides or other such compounds on Si or Ge": "an error in a change of 0.36 eV, against a bar of 0.40 and 0.26 for predicting no change"}}, "notes": ["with one cell, the barrier is that of the arrangement found, and another search could give a different one", "every interface is clean and at 0 K; the search lets the outer 3 to 4 Å of each crystal mix, which for a reactive metal can take up most or all of the contact, as that may be only 11 Å thick", "the search is short and can miss the lowest arrangement, and the barriers have no image lowering or band bending", "the k-mesh is shifted to leave out the zone's centre, so states at a band's very edge aren't sampled; a negative barrier means that the Fermi level lies in the band, and its size is rough", "VASP supplied the band edges' small steps from the k-mesh to the true extrema, and the spin–orbit shift"], "electron_barrier_eV": 0.29, "hole_barrier_eV": 1.97, "hse06_band_gap_eV": 2.26, "interface_energy_J_per_m2": 2.0, "interface_energy_with_no_reservoir_J_per_m2": 2.14, "values_are": "means over the cells", "cells_without_a_result": 0, "barrier_standard_error_eV": 0.14, "barrier_standard_error_is": "from the 0.14 eV by which such a contact's cells usually scatter", "chemical_potentials_against_the_elements_eV": {"Al": -0.75, "P": -0.75, "W": 0.0}, "cells": [{"contact_face": "(110)", "contact_strains_percent": [-0.3, -0.3], "area_angstrom2": 42.3, "formula": "Al30P31W36", "electron_barrier_eV": 0.29, "hole_barrier_eV": 1.97, "interface_energy_J_per_m2": 2.0, "k_mesh": [6, 4, 1], "largest_force_eV_per_angstrom": 0.229, "relaxation_settled": true, "thickest_mixed_layer_angstrom": 0.0, "contact_atoms": 36, "contact_atoms_over_3.6_angstrom_from_the_semiconductors": 24, "structure_from_the_learned_potential": {"lattice_angstrom": [[0.0, 5.472, 0.0], [-7.738, 0.0, 0.0], [-1.32, -1.974, 42.763]], "species": ["W", "W", "W", "W", "W", "W", "W", "W", "W", "W", "W", "W", "P", "P", "P", "Al", "Al", "Al", "Al", "P", "P", "P", "P", "Al", "Al", "Al", "Al", "P", "P", "Al", "P", "Al", "P", "Al", "P", "Al", "P", "Al", "P", "Al", "P", "Al", "P", "Al", "P", "Al", "P", "Al", "P", "Al", "P", "Al", "P", "Al", "P", "Al", "P", "P", "P", "Al", "Al", "Al", "Al", "P", "P", "P", "P", "Al", "Al", "Al", "Al", "P", "P", "W", "W", "W", "W", "W", "W", "W", "W", "W", "W", "W", "W", "W", "W", "W", "W", "W", "W", "W", "W", "W", "W", "W", "W"], "cartesian_positions_angstrom": [[-5.508, 0.331, -18.063], [-0.34, 4.879, -18.048], [-5.496, 3.03, -18.048], [-2.897, 3.948, -18.044], [-2.912, 1.234, -18.034], [-0.355, 2.143, -18.021], [-4.238, 4.875, -15.961], [-6.836, 1.185, -15.82], [-6.751, 3.911, -15.811], [-1.599, 3.121, -15.756], [-1.651, 0.361, -15.705], [-4.162, 2.165, -15.614], [-5.564, 5.447, -14.035], [-5.925, 2.442, -13.941], [-2.378, 1.816, -13.792], [-3.046, 4.442, -13.775], [-0.236, 4.853, -13.736], [-5.814, 2.878, -11.614], [-1.96, 2.63, -11.534], [-3.775, 4.104, -11.552], [-0.092, 4.105, -11.522], [-5.794, 1.376, -9.76], [-1.92, 1.338, -9.604], [-3.851, 5.494, -9.649], [0.006, 5.489, -9.623], [-5.797, 2.717, -7.761], [-1.932, 2.762, -7.708], [-3.88, 4.102, -7.745], [-7.717, 4.097, -7.727], [-3.872, -0.001, -5.795], [-5.799, 1.367, -5.82], [0.008, 0.002, -5.789], [-1.933, 1.363, -5.806], [-1.935, 2.736, -3.869], [-3.869, 4.104, -3.869], [-5.804, 2.736, -3.869], [0.0, 4.104, -3.869], [0.0, 0.0, -1.935], [-1.935, 1.368, -1.935], [-3.869, 0.0, -1.935], [-5.804, 1.368, -1.935], [-5.804, 2.736, 0.0], [0.0, 4.104, 0.0], [-1.935, 2.736, 0.0], [-3.869, 4.104, 0.0], [-3.869, 0.0, 1.935], [-5.804, 1.368, 1.935], [0.0, 0.0, 1.935], [-1.935, 1.368, 1.935], [-1.935, 2.736, 3.869], [-3.869, 4.104, 3.869], [-5.804, 2.736, 3.869], [0.0, 4.104, 3.869], [0.002, 0.001, 5.79], [-1.939, 1.361, 5.804], [-3.878, -0.004, 5.798], [-5.804, 1.366, 5.819], [-7.729, 4.09, 7.722], [-3.889, 4.095, 7.744], [-1.943, 2.755, 7.707], [-5.808, 2.712, 7.763], [-7.742, 5.474, 9.624], [-3.866, 5.482, 9.653], [-1.934, 1.327, 9.601], [-5.807, 1.363, 9.752], [-0.1, 4.078, 11.516], [-3.834, 4.099, 11.567], [-1.994, 2.608, 11.539], [-5.834, 2.83, 11.634], [-2.963, 4.311, 13.732], [-0.096, 4.822, 13.728], [-2.441, 1.682, 13.758], [-5.973, 2.351, 13.931], [-4.198, 2.007, 15.591], [-1.668, 0.218, 15.664], [-1.613, 2.97, 15.716], [-6.808, 0.996, 15.732], [-6.782, 3.772, 15.813], [-4.293, 4.74, 15.897], [-2.94, 3.814, 17.956], [-0.375, 1.984, 17.972], [-2.933, 1.095, 17.977], [-5.524, 0.18, 18.013], [-5.526, 2.876, 18.01], [-0.373, 4.734, 18.009], [-4.233, 4.727, 20.239], [-4.229, 1.994, 20.228], [-6.816, 1.075, 20.235], [-1.661, 5.638, 20.222], [-6.817, 3.809, 20.229], [-1.658, 2.901, 20.229], [-5.526, 5.636, 22.483], [-5.525, 2.896, 22.47], [-0.368, 1.987, 22.482], [-2.947, 1.078, 22.483], [-0.372, 4.727, 22.475], [-2.949, 3.817, 22.488]]}, "structure_relaxed_in_r2scan": {"lattice_angstrom": [[0.0, 5.472, 0.0], [-7.738, 0.0, 0.0], [-1.342, -2.216, 42.826]], "species": ["W", "W", "W", "W", "W", "W", "W", "W", "W", "W", "W", "W", "P", "P", "P", "Al", "Al", "Al", "Al", "P", "P", "P", "P", "Al", "Al", "Al", "Al", "P", "P", "Al", "P", "Al", "P", "Al", "P", "Al", "P", "Al", "P", "Al", "P", "Al", "P", "Al", "P", "Al", "P", "Al", "P", "Al", "P", "Al", "P", "Al", "P", "Al", "P", "P", "P", "Al", "Al", "Al", "Al", "P", "P", "P", "P", "Al", "Al", "Al", "Al", "P", "P", "W", "W", "W", "W", "W", "W", "W", "W", "W", "W", "W", "W", "W", "W", "W", "W", "W", "W", "W", "W", "W", "W", "W", "W"], "cartesian_positions_angstrom": [[-5.492, 0.378, -18.075], [-0.326, 4.915, -18.06], [-5.476, 3.087, -18.068], [-2.895, 3.975, -18.05], [-2.906, 1.258, -18.051], [-0.336, 2.183, -18.026], [-4.222, 4.927, -15.964], [-6.826, 1.173, -15.861], [-6.738, 3.924, -15.803], [-1.574, 3.161, -15.819], [-1.653, 0.396, -15.723], [-4.185, 2.199, -15.598], [-5.488, 5.512, -14.028], [-6.025, 2.465, -13.968], [-2.369, 1.844, -13.829], [-3.084, 4.335, -13.798], [-0.246, 4.882, -13.749], [-5.839, 2.861, -11.638], [-1.953, 2.626, -11.56], [-3.792, 4.062, -11.552], [-0.105, 4.116, -11.532], [-5.808, 1.374, -9.762], [-1.926, 1.335, -9.616], [-3.86, 5.487, -9.686], [-0.004, 5.481, -9.636], [-5.8, 2.714, -7.778], [-1.942, 2.76, -7.73], [-3.888, 4.11, -7.752], [-7.723, 4.094, -7.726], [-3.875, -0.003, -5.809], [-5.802, 1.372, -5.817], [0.004, 0.002, -5.802], [-1.937, 1.369, -5.806], [-1.935, 2.736, -3.869], [-3.869, 4.104, -3.869], [-5.804, 2.736, -3.869], [0.0, 4.104, -3.869], [0.0, 0.0, -1.935], [-1.935, 1.368, -1.935], [-3.869, 0.0, -1.935], [-5.804, 1.368, -1.935], [-5.804, 2.736, 0.0], [0.0, 4.104, 0.0], [-1.935, 2.736, 0.0], [-3.869, 4.104, 0.0], [-3.869, 0.0, 1.935], [-5.804, 1.368, 1.935], [0.0, 0.0, 1.935], [-1.935, 1.368, 1.935], [-1.935, 2.736, 3.869], [-3.869, 4.104, 3.869], [-5.804, 2.736, 3.869], [0.0, 4.104, 3.869], [0.008, 0.011, 5.8], [-1.93, 1.38, 5.809], [-3.872, 0.014, 5.797], [-5.803, 1.388, 5.822], [-7.724, 4.132, 7.742], [-3.873, 4.128, 7.732], [-1.929, 2.774, 7.735], [-5.8, 2.75, 7.777], [-7.732, 5.527, 9.659], [-3.856, 5.516, 9.647], [-1.93, 1.389, 9.652], [-5.788, 1.409, 9.754], [-0.035, 4.123, 11.539], [-3.827, 4.138, 11.55], [-1.93, 2.721, 11.594], [-5.803, 2.835, 11.683], [-3.362, 5.157, 13.6], [-0.108, 4.786, 13.773], [-2.293, 1.694, 13.739], [-5.932, 2.266, 13.98], [-4.214, 1.722, 15.66], [-1.675, 0.025, 15.746], [-1.642, 2.818, 15.755], [-6.824, 0.822, 15.764], [-6.813, 3.593, 15.823], [-4.298, 4.474, 15.849], [-2.95, 3.602, 18.004], [-0.378, 1.795, 18.021], [-2.95, 0.877, 18.01], [-5.532, -0.032, 18.022], [-5.538, 2.669, 18.036], [-0.387, 4.536, 18.04], [-4.246, 4.526, 20.271], [-4.242, 1.793, 20.272], [-6.832, 0.869, 20.271], [-1.673, 5.435, 20.269], [-6.826, 3.611, 20.267], [-1.672, 2.7, 20.266], [-5.535, 5.433, 22.529], [-5.533, 2.695, 22.51], [-0.375, 1.786, 22.533], [-2.959, 0.871, 22.531], [-0.382, 4.525, 22.521], [-2.96, 3.611, 22.547]]}}], "notes_on_the_results": {"notes": ["the search could add or remove atoms at the chemical potentials given, as if from a reservoir, and the interface energy includes what that gained; had the two crystals been their only source, with pure elements left over, the same cells would give 2.14 J/m², or less if those elements reacted in turn"]}, "run_times": ["structure search with the learned potential PET-MAD (97 atoms): 297 s on 16 vCPUs (AMD EPYC).", "r²SCAN relaxation in our DFT code (97 atoms): 197 s on 16 vCPUs (Intel Xeon).", "r²SCAN single point in our DFT code (97 atoms): 513 s on 16 vCPUs (Intel Xeon)."]}